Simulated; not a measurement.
{"formula": "K2WCl6", "space_group": "C2/m", "property": "lattice thermal conductivity", "of": {"temperature_K": 300}, "method": {"name": "harmonic phonons by finite displacements in r²SCAN+U+rVV10", "program": "Our DFT code for the forces and phonopy 4.13 for the interpolation, with our own scripts for the force constants and sums", "known_error": "In our tests of r²SCAN, 11 of 136 crystals with a measured structure had an imaginary mode, and in 7 crystals whose lowest mode was at 20i to 73i cm⁻¹, VASP's lay within 9 cm⁻¹ of it."}, "notes": ["Its magnetic state has less symmetry than its space group, as has any distortion that comes with it, which can split modes, and where it makes two kinds of one named point, the softer is listed.", "Wavevectors q are in the reciprocal axes of the conventional cell.", "The values leave out spin–orbit coupling.", "The remaining notes are on the crystal's structure and ground state.", "The magnetic orders were compared without spin–orbit coupling, which is strong on W, and can change which is lowest.", "r²SCAN+U+rVV10 can choose the wrong magnetic order, or give one to a crystal that really has none.", "With a U, an order of the d orbitals can distort a crystal far more than it really does."], "caution": "Some of these results are doubtful; see the notes after them.", "structure": {"cell": {"a": 11.805, "b": 6.932, "c": 7.177, "beta": 126.92}, "sites": [["K", "4i", 0.2476, 0, 0.7411], ["W", "2a", 0, 0, 0], ["Cl", "4i", 0.2487, 0, 0.299], ["Cl", "8j", 0.029, 0.2426, 0.7924]], "relaxed_in": "r²SCAN+U+rVV10 (U = 3 eV on W)", "starting_structure": "a calculated one from the Materials Project"}, "values": {"conductivity_W_per_m_K": null}, "ground_state": {"method": "r²SCAN+U+rVV10", "program": "our DFT code", "energy_above_hull_meV_per_atom": 0, "magnetic_order": "antiferromagnetic"}, "notes_on_the_results": {"notes": ["No conductivity was calculated, since the Boltzmann equation needs every phonon to be real.", "There are imaginary modes at 4 of the 8 wavevectors that were calculated. The lowest calculated mode is 33i cm⁻¹ at the zone-boundary point q = (1, 0, 0). It has 90% of its kinetic energy on Cl. Cl moves furthest. So the crystal would distort at 0 K, unless zero-point motion prevents it. Heat can make such a structure stable, which harmonic phonons can't show.", "Its d or f orbitals are ordered, and how its modes split depends on which of their states the search found.", "The remaining notes are on the crystal's structure and ground state.", "The crystal's relaxation began in space group Fm-3m with 9 atoms in the primitive cell, and didn't keep that symmetry.", "The gap in r²SCAN+U+rVV10 may be too narrow, but a U on Mo or W can also open a gap in a crystal that is really a metal."]}, "run_times": {"this_property": ["Our DFT code, r²SCAN+U+rVV10 single point, 136 runs (spin-polarised): from 27 s (18 atoms, 96 k-points) to 2.8 min (36 atoms, 48 k-points) on 16 vCPUs (AMD EPYC), summing to 3.5 h.", "Our DFT code, PBEsol+U single point, 4 runs (18 atoms, spin-polarised): from 10 s (12 k-points, light settings) to 21 s (24 k-points) on 4 vCPUs (AMD EPYC), summing to 61 s.", "Our DFT code, PBEsol+U search for the lowest filling of the orbitals, 2 runs (18 atoms, spin-polarised, light settings): 16 s (9 k-points) and 2.1 min (8 k-points) on 4 vCPUs (AMD EPYC).", "Our DFT code, PBEsol+U relaxation, 3 runs (18 atoms, spin-polarised): from 18 s (24 k-points, 4 steps) to 23 s (24 k-points, 9 steps) on 16 vCPUs (AMD EPYC), summing to 63 s.", "Our DFT code, PBEsol+U single point with band energies, 2 runs (18 atoms, 90 k-points, spin-polarised): 27 s (bands at 89 k-points) and 29 s (bands at 74 k-points) on 16 vCPUs (AMD EPYC).", "Our DFT code, PBEsol+U DFPT permittivity and Born charges with their ground state (18 atoms, 36 k-points, further k-points of its own for the field's response, spin-polarised): 2.8 min on 16 vCPUs (AMD EPYC).", "phonopy, phonon spectrum and thermal properties from given force constants (9 atoms): 4 s on 4 vCPUs (AMD EPYC).", "phonopy, phonon density of states from given force constants (9 atoms): 2 s on 4 vCPUs (AMD EPYC).", "Together these used 58 vCPU-hours."]}}